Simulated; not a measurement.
{"formula": "NaCo3(HAsO4)2(AsO4)", "space_group": "C2/c", "property": "Bader charges", "method": {"name": "r²SCAN+U (U = 2.3 eV on Co), with Bader's analysis of the density", "program": "our DFT code", "known_error": "In our tests on over 100 crystals, our DFT code's and VASP's mean charges of an element differed by 0.01 e in the median, and by about 0.3 e at most, in perchlorates, where our DFT code's match a calculation with all the electrons."}, "notes": ["A Bader charge is not an oxidation state: in a salt it's usually smaller, and in an alloy it also counts how the atoms share the space.", "Our own script averages the atoms' charges, and gives any maximum of the density on a bond between two like atoms of a non-metal or metalloid to those atoms.", "The remaining notes are on the crystal's structure and ground state.", "In our tests on oxides, the gap in r²SCAN with a U missed measured ones by 0.5 eV on average, and was about as often too wide as too narrow.", "r²SCAN+U can choose the wrong magnetic order, or give one to a crystal that really has none."], "values": {"mean_charges_e": {"Na": 0.89, "Co": 1.48, "H": 0.66, "As": 2.84, "O": -1.26}, "mean_basin_volumes_Å3": {"Na": 8.6, "Co": 9.5, "H": 1.2, "As": 7.5, "O": 14.2}}, "structure": {"cell": {"a": 12.037, "b": 12.39, "c": 6.789, "beta": 113.03}, "sites": [["Na", "4e", 0, -0.0065, 0.25], ["Co", "4e", 0, 0.7166, 0.25], ["Co", "8f", 0.2062, 0.1617, 0.6151], ["H", "8f", 0.1145, 0.4941, 0.8068], ["As", "4e", 0, 0.3146, 0.25], ["As", "8f", 0.2173, 0.1145, 0.1117], ["O", "8f", 0.0341, 0.2379, 0.4745], ["O", "8f", 0.1167, 0.3973, 0.2726], ["O", "8f", 0.1316, 0.4087, 0.8377], ["O", "8f", 0.1461, 0.0037, 0.5957], ["O", "8f", 0.152, 0.1773, 0.8737], ["O", "8f", 0.2124, 0.1878, 0.3152]], "relaxed_in": "r²SCAN+U (U = 2.3 eV on Co)", "starting_structure": "a calculated one from the Materials Project"}, "ground_state": {"method": "r²SCAN+U", "program": "our DFT code", "energy_above_hull_meV_per_atom": 0, "magnetic_order": "antiferromagnetic"}, "run_times": {"this_property": ["Our DFT code, r²SCAN+U single point with Bader charges (84 atoms, 48 k-points, spin-polarised): 9.8 min on 16 vCPUs (AMD EPYC)."]}}